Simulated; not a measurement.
{"formula": "PrBi2O4Br", "space_group": "P4/mmm", "property": "Seebeck coefficient against doping and temperature", "of": {"carriers": "holes"}, "method": {"name": "Boltzmann equation at a constant relaxation time, on HSE06's bands without spin–orbit coupling, as our own script fitted them to its levels and r²SCAN's", "program": "Our DFT code and BoltzTraP2 26.3.1", "known_error": "In our only tests with gaps over 1 eV in r²SCAN, on three oxides and TiCoSb, whose gaps reach 2.2 eV, it fell short of all 14 measured coefficients, typically by a third. Those tests were with spin–orbit coupling. Our checks add no k-points between the lines that a note describes, so a value can occasionally be off by several times what they show, above all where many bands cross near an edge, as in a supercell."}, "notes": ["Each mass is that of one parabolic band with as many holes and the same conductivity or Seebeck coefficient.", "The values without an axis are for grains of all orientations side by side.", "While one sign of carrier conducts, the coefficient depends on how the relaxation time changes with energy, and not on its length. The second set of values has scattering in proportion to the density of states, which in doped crystals missed measurements by more, nearly always falling short, and sometimes had the wrong sign.", "Doping only moves the Fermi level in the static crystal's bands, which is crude at 10²¹ per cm³. Phonon drag and polarons are left out, and whether the crystal can be so doped or so heated isn't calculated.", "The remaining notes are on the crystal's structure and ground state.", "Pr is calculated as trivalent, with its 4f electrons held in the core, so their moment and levels are left out. Its PAW file is pslibrary's, regenerated with an added f projector that was set by agreement with VASP.", "Pr's filled 4f level can really lie above the anions' bands, and narrow the gap greatly.", "The gap in r²SCAN is typically 20 to 30% too narrow, by our tests.", "With spin–orbit coupling a gap in r²SCAN is usually too narrow, so it needn't be nearer the real one than the gap without.", "The ground state's values with spin–orbit coupling are our DFT code's without it, plus the changes that VASP finds in r²SCAN, since our DFT code can't add it with our PAW files that hold 4f electrons in the core."], "caution": "Some of these results are doubtful; see the notes after them.", "structure": {"cell": {"a": 3.96, "c": 9.371}, "sites": [["Pr", "1a", 0, 0, 0], ["Bi", "2h", 0.5, 0.5, 0.2731], ["O", "4i", 0, 0.5, 0.1592], ["Br", "1b", 0, 0, 0.5]], "relaxed_in": "r²SCAN", "starting_structure": "a measured one from the Crystallography Open Database"}, "values": {"net_doping_per_cm3": [1e+18, 1e+19, 1e+20, 1e+21], "seebeck_coefficient_microvolt_per_K": {"300 K": [567, 370, 184, 65], "600 K": [669, 471, 278, 120], "900 K": [729, 531, 335, 157]}, "seebeck_coefficient_with_scattering_by_density_of_states_microvolt_per_K": {"300 K": [518, 321, 137, 20], "600 K": [603, 406, 212, 60], "900 K": [660, 462, 267, 100]}, "seebeck_coefficient_by_axis_microvolt_per_K": {"a": {"300 K": [566, 369, 182, 68], "600 K": [669, 471, 279, 123], "900 K": [732, 534, 338, 161]}, "c": {"300 K": [572, 374, 187, 60], "600 K": [668, 470, 276, 112], "900 K": [722, 523, 327, 145]}}, "conductivity_over_relaxation_time_1e18_per_ohm_m_s": {"300 K": [0.028, 0.28, 2.7, 24], "600 K": [0.026, 0.26, 2.5, 22], "900 K": [0.023, 0.23, 2.3, 21]}, "conductivity_over_relaxation_time_by_axis_1e18_per_ohm_m_s": {"a": {"300 K": [0.03, 0.3, 2.9, 25], "600 K": [0.027, 0.27, 2.7, 24], "900 K": [0.025, 0.25, 2.5, 23]}, "c": {"300 K": [0.024, 0.24, 2.3, 21], "600 K": [0.022, 0.22, 2.2, 19], "900 K": [0.02, 0.2, 1.9, 17]}}, "fermi_level_below_the_valence_band_top_eV": {"300 K": [-0.11, -0.05, 0.03, 0.18], "600 K": [-0.27, -0.15, -0.02, 0.16], "900 K": [-0.46, -0.28, -0.1, 0.13]}, "conductivity_mass_in_electron_masses": {"300 K": [1.0, 1.0, 1.0, 1.2], "600 K": [1.1, 1.1, 1.1, 1.3], "900 K": [1.2, 1.2, 1.2, 1.4]}, "seebeck_mass_in_electron_masses": {"300 K": [1.8, 1.8, 1.8, 2.2], "600 K": [1.9, 1.9, 2.0, 2.2], "900 K": [2.1, 2.1, 2.1, 2.2]}, "highest_power_factor_over_relaxation_time_1e10_W_per_m_K2_s": {"300 K": 10, "600 K": 32, "900 K": 51}, "doping_at_that_power_factor_per_cm3": {"300 K": 1e+21, "600 K": 1e+21, "900 K": 1e+21}, "seebeck_coefficient_at_that_power_factor_microvolt_per_K": {"300 K": 65, "600 K": 120, "900 K": 157}, "with_a_coefficient_of_at_least_100_microvolt_per_K": {"highest_power_factor_over_relaxation_time_1e10_W_per_m_K2_s": {"300 K": 10}, "doping_at_that_power_factor_per_cm3": {"300 K": 2e+20}, "seebeck_coefficient_at_that_power_factor_microvolt_per_K": {"300 K": 127}}, "gap_of_these_bands_eV": 2.1}, "ground_state": {"method": "r²SCAN", "program": "our DFT code", "energy_above_hull_meV_per_atom": 0, "magnetic_order_without_4f_moments": "none"}, "notes_on_the_results": {"notes": ["The bands are r²SCAN's, corrected by a fit to HSE06's own levels at 58 k-points. Near the edges the fit misses a point that is left out of it by about 5 meV, on average.", "The bands have a gap of 2.10 eV, against a gap of 1.63 eV in r²SCAN. The 4f electrons of Pr are held in the core. That leaves out their moments, which would scatter the carriers, and their levels, which may lie in the gap and trap them.", "Within 0.3 eV of their top, the valence bands have maxima at R (2 valleys). Valleys with a barrier of under 15 meV between them count as one. Where two bands cross, the interpolation can make the crossing look like a valley.", "These bands leave out spin–orbit coupling, which our DFT code can't give with the PAW files that we made to hold 4f in the core. It would change the coefficient wherever it splits or moves a band's edge. In VASP's r²SCAN, the bands have a gap of 1.45 eV with it, and a gap of 1.62 eV without.", "The sums count the calculated bands' states within 1.2 eV of the band edges, with BoltzTraP2's limit on the Fermi function's argument (fd._FD_XMAX) set to 60. For the second set, our script finds the mean squared velocity at each energy in bins of 0.005 meV, on up to eight randomly shifted k-meshes.", "BoltzTraP2 interpolated the bands from 691 k-points that symmetry leaves distinct, and misses further points near the edges by about 1 meV. The crystal's lattice planes lie up to 9.4 Å apart, so each k-point near a band edge was put on a line of 16 across the zone, at right angles to those planes. As a check, the sums were repeated with lines of half as many, and with a Fourier series that is smoother from one line to the next, each time with other random shifts. That changes the given tables of Seebeck coefficients and conductivities by 2% or less, with a coefficient's size taken as at least 86 μV/K and at most 500.", "The highest power factor is sought among the dopings of 10¹⁷ to 10²¹ per cm³ that give the coefficient the carriers' own sign, and leave the Fermi level within 0.5 eV of the gap. At 300, 600 and 900 K it is still rising at one of those limits. At 300 K its coefficient is under 100 μV/K in size, so the carriers' own conduction of heat would leave a poor thermoelectric.", "The remaining notes are on the crystal's structure and ground state.", "The ground state's band edges weren't searched for again with spin–orbit coupling, so its gap with that may be too wide."]}, "run_times": {"this_property": ["Our DFT code, r²SCAN single point with band energies, 5 runs (8 atoms, 64 k-points): from 7 s (bands at 14 k-points) to 18 s (bands at 126 k-points) on 4 vCPUs (AMD EPYC), summing to 53 s.", "Gaussian-process model of a hybrid's correction to the bands, 3 runs: 1 s each on 4 vCPUs (Intel Xeon), summing to 3 s.", "Our DFT code, HSE06 single point with band energies, 2 runs (8 atoms, 36 k-points, light settings): 87 s (bands at 28 k-points) and 91 s (bands at 20 k-points) on 16 vCPUs (AMD EPYC).", "Our DFT code, r²SCAN single point with band energies, 3 runs (8 atoms, 64 k-points): from 7 s (bands at 176 k-points) to 8 s (bands at 177 k-points) on 16 vCPUs (Intel Xeon), summing to 22 s.", "BoltzTraP2, band interpolation and Boltzmann transport, 3 runs (8 atoms, 6 bands): from 13 s (377 irreducible k-points) to 17 s (691 irreducible k-points) on 4 vCPUs (Intel Xeon), summing to 44 s.", "BoltzTraP2, band interpolation and search for valleys (8 atoms, 6 bands, 168 irreducible k-points): 4 s on 4 vCPUs (Intel Xeon).", "Together these used 60 vCPU-minutes."]}}